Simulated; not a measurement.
{"formula": "C7H8N2S", "space_group": "P2_1/c", "property": "electric field gradients and quadrupole couplings", "method": {"name": "r²SCAN+rVV10", "program": "dft", "known_error": "In our tests on 74 crystals, 83 quadrupole couplings of various elements lay typically 10% from the measured ones, and within 25% four times in five, though small ones can be far off."}, "notes": ["The gradients are for atoms at rest. Vzz is the tensor's principal value of largest size. A coupling is the size of eQVzz/h, for the isotope's tabulated quadrupole moment Q (Stone, IAEA, INDC(NDS)-0833, 2021). A site's number counts its element's sites in the structure's order.", "Our tests had no ²H, and no ¹⁴N in a molecule. Where water or a CH₃, NH₃ or NH₄ group turns, a measured coupling is an average, and can be far smaller.", "The remaining notes are on the crystal's structure and ground state.", "In a crystal of molecules, the gap in r²SCAN+rVV10 was typically 35 to 45% narrower than by G₀W₀ in our tests."], "structure": {"cell": {"a": 5.422, "b": 14.955, "c": 8.742, "beta": 90.08}, "sites": [["C", "4e", 0.0331, 0.1919, 0.3696], ["C", "4e", 0.0989, 0.1409, 0.0018], ["C", "4e", 0.104, 0.6569, 0.5921], ["C", "4e", 0.1387, 0.741, 0.6576], ["C", "4e", 0.2357, 0.2075, 0.4636], ["C", "4e", 0.2673, 0.2088, 0.0299], ["C", "4e", 0.3597, 0.5542, 0.7465], ["H", "4e", -0.0081, 0.6265, 0.1817], ["H", "4e", 0.123, 0.0754, 0.0526], ["H", "4e", 0.1036, 0.623, 0.8724], ["H", "4e", 0.3001, 0.7462, 0.2276], ["H", "4e", 0.3048, 0.5561, 0.9774], ["H", "4e", 0.3683, 0.1547, 0.4837], ["H", "4e", 0.3489, 0.5595, 0.5147], ["H", "4e", 0.4229, 0.1954, 0.1043], ["N", "4e", 0.2515, 0.5819, 0.875], ["N", "4e", 0.2801, 0.5877, 0.6125], ["S", "4e", 0.4081, 0.5223, 0.2494]], "relaxed_in": "r²SCAN+rVV10", "starting_structure": "a measured one from the Crystallography Open Database"}, "values": {"sites": {"C1": {"Vzz_1e21_V_per_m2": 3.01, "asymmetry": 0.12}, "C2": {"Vzz_1e21_V_per_m2": 2.72, "asymmetry": 0.22}, "C3": {"Vzz_1e21_V_per_m2": -2.89, "asymmetry": 0.15}, "C4": {"Vzz_1e21_V_per_m2": 2.54, "asymmetry": 0.23}, "C5": {"Vzz_1e21_V_per_m2": 2.99, "asymmetry": 0.04}, "C6": {"Vzz_1e21_V_per_m2": 3.13, "asymmetry": 0.1}, "C7": {"Vzz_1e21_V_per_m2": 2.81, "asymmetry": 0.47}, "H1": {"Vzz_1e21_V_per_m2": 2.87, "asymmetry": 0.05, "isotope": "2H", "quadrupole_coupling_size_MHz": 0.199, "highest_NQR_line_MHz": 0.151}, "H2": {"Vzz_1e21_V_per_m2": 2.88, "asymmetry": 0.06, "isotope": "2H", "quadrupole_coupling_size_MHz": 0.199, "highest_NQR_line_MHz": 0.152}, "H3": {"Vzz_1e21_V_per_m2": 3.6, "asymmetry": 0.17, "isotope": "2H", "quadrupole_coupling_size_MHz": 0.249, "highest_NQR_line_MHz": 0.197}, "H4": {"Vzz_1e21_V_per_m2": 2.9, "asymmetry": 0.07, "isotope": "2H", "quadrupole_coupling_size_MHz": 0.2, "highest_NQR_line_MHz": 0.154}, "H5": {"Vzz_1e21_V_per_m2": 3.28, "asymmetry": 0.18, "isotope": "2H", "quadrupole_coupling_size_MHz": 0.227, "highest_NQR_line_MHz": 0.181}, "H6": {"Vzz_1e21_V_per_m2": 2.88, "asymmetry": 0.06, "isotope": "2H", "quadrupole_coupling_size_MHz": 0.199, "highest_NQR_line_MHz": 0.152}, "H7": {"Vzz_1e21_V_per_m2": 3.06, "asymmetry": 0.21, "isotope": "2H", "quadrupole_coupling_size_MHz": 0.212, "highest_NQR_line_MHz": 0.17}, "H8": {"Vzz_1e21_V_per_m2": 2.9, "asymmetry": 0.05, "isotope": "2H", "quadrupole_coupling_size_MHz": 0.2, "highest_NQR_line_MHz": 0.153}, "N1": {"Vzz_1e21_V_per_m2": -7.68, "asymmetry": 0.29, "Vzz_axis": "at 90° to the line to its nearest atom, an H", "isotope": "14N", "quadrupole_coupling_size_MHz": 3.79, "highest_NQR_line_MHz": 3.12}, "N2": {"Vzz_1e21_V_per_m2": -8.51, "asymmetry": 0.35, "Vzz_axis": "at 89° to the line to its nearest atom, an H", "isotope": "14N", "quadrupole_coupling_size_MHz": 4.21, "highest_NQR_line_MHz": 3.52}, "S": {"Vzz_1e21_V_per_m2": 21.6, "asymmetry": 0.37, "isotope": "33S", "quadrupole_coupling_size_MHz": 36.2, "highest_NQR_line_MHz": 18.5}}}, "ground_state": {"method": "r²SCAN+rVV10", "program": "dft", "energy_above_hull_meV_per_atom": 159, "magnetic_order": "none"}, "notes_on_the_results": {"notes": ["By Löwdin's projections, N1's p orbital along the axis of Vzz holds 1.65 electrons, and the two across it 1.28 each on average; N2's p orbital along the axis of Vzz holds 1.61 electrons, and the two across it 1.23 each on average. These counts move charge from anions to cations, so they compare only between sites with like neighbours, and to about 0.03 electron. In our tests such counts followed large changes of a gradient, but not always those of about 10%.", "The remaining notes are on the crystal's structure and ground state.", "Its volume ends 7% smaller than in the measured structure from which it began. The calculation leaves out thermal and zero-point expansion."]}, "run_times": {"this_property": ["r²SCAN+rVV10 single point with electric field gradients (72 atoms, 56 k-points): 12 s on 16 vCPUs (AMD EPYC).", "r²SCAN+rVV10 single point (72 atoms, 56 k-points): 18 s on 16 vCPUs (AMD EPYC).", "Together these used 8.0 vCPU-minutes."]}}